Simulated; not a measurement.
{"series": "On amorphous AlOF, one Al atom takes one Cl after another", "what_changes": "their number", "about": "These values are gathered from the members' own records, and the series may have further members that aren't given here. A pair of members is compared in the methods that have both. The methods disagree on it if two put it in opposite orders, each by more than any stated margin, and it's otherwise too close to tell if one is within that margin. Signs are counted likewise. A percentage is null where the mean size is within the margin. Agreement between methods doesn't show that they're right.", "quantities": [{"quantity": "the energy to take up the last ligand from its acid, in eV", "methods_and_checks": ["A model of a step in thermal atomic layer etching. Materials and reagents are varied systematically, so this pair needn't be a known or workable etch. Each value is the energy of its equation's right side less the left, so a large positive one is a very unfavourable step. What isn't in square brackets is a gas. Each gas is the one written molecule, though some would condense or form dimers, as those of Al and Ga do strongly. Plane-wave PAW DFT, with no zero-point terms. Learned potentials proposed the structures, r²SCAN+rVV10 converged them, and any other method is a single point on those. RPBE has no dispersion term, so can put a state that dispersion binds, as it does a large adsorbed molecule, far too high. This sort missed our check against the temperatures at which chlorosilanes and TiCl₄ begin to etch fluoride powders, which tests only an order. Over 17 cases, the energy of an atom's whole removal from one flat face in r²SCAN+rVV10 put 28 of 38 like pairs (74%) in the measured order, where the mark was 75% and chance gives 50%. Those cases rest on seven slabs, and no other ligand or sort of surface was tested. With two or more ligands on the atom, one search alone can miss a far lower form. "], "members": [{"member": "1", "note": "[surface] + HCl → [Al with 1 Cl] + HF. It starts from a rebuilt surface, 0.21 eV below the prepared one in r²SCAN+rVV10, in which the Al atom has 4 F and 2 O as neighbours. An O and an F have also traded sites about 5 Å from that atom, which gives 0.05 eV of that gain. With 1 Cl, 1 of the surface's own O has changed site. That state's energy includes this, on which the methods can differ much. Its own record lists a doubt.", "r²SCAN+rVV10": 0.29, "HSE06-D3(BJ)": 0.18, "rev-vdW-DF2": 0.33, "RPBE": 0.4, "ωB97M-V": 0.28}, {"member": "2", "note": "[Al with 1 Cl] + HCl → [Al with 2 Cl] + HF. It starts from a rebuilt surface, 0.21 eV below the prepared one in r²SCAN+rVV10, in which the Al atom has 4 F and 2 O as neighbours. An O and an F have also traded sites about 5 Å from that atom, which gives 0.05 eV of that gain. With 1 Cl, 1 of the surface's own O has changed site. That state's energy includes this, on which the methods can differ much. With 2 Cl, a ligand is mainly bonded to a neighbouring Al atom. Its own record lists a doubt.", "r²SCAN+rVV10": 0.37, "HSE06-D3(BJ)": 0.21, "rev-vdW-DF2": 0.34, "RPBE": 0.56, "ωB97M-V": 0.26}, {"member": "3", "note": "No reliable value was found."}], "agreement": {"margin": 0.03, "all methods but RPBE": {"on_each_member's_sign": {"agree": 2, "disagree": 0}, "on_each_pair's_order": {"agree": 0, "disagree": 0, "too_close_to_tell": 1}}, "all methods": {"on_each_member's_sign": {"agree": 2, "disagree": 0}, "on_each_pair's_order": {"agree": 0, "disagree": 0, "too_close_to_tell": 1}}, "HSE06-D3(BJ) against r²SCAN+rVV10": {"on_each_member's_sign": {"agree": 2, "disagree": 0}, "on_each_pair's_order": {"agree": 0, "disagree": 0, "too_close_to_tell": 1}, "mean_difference": -0.135, "mean_absolute_difference_as_percent_of_the_mean_size": 40.9, "mean_absolute_difference_in_changes_between_members_as_percent_of_their_mean_size": 62.5}, "rev-vdW-DF2 against r²SCAN+rVV10": {"on_each_member's_sign": {"agree": 2, "disagree": 0}, "on_each_pair's_order": {"agree": 0, "disagree": 0, "too_close_to_tell": 1}, "mean_difference": 0.005, "mean_absolute_difference_as_percent_of_the_mean_size": 10.6, "mean_absolute_difference_in_changes_between_members_as_percent_of_their_mean_size": 87.5}, "ωB97M-V against r²SCAN+rVV10": {"on_each_member's_sign": {"agree": 2, "disagree": 0}, "on_each_pair's_order": {"agree": 0, "disagree": 0, "too_close_to_tell": 1}, "mean_difference": -0.06, "mean_absolute_difference_as_percent_of_the_mean_size": 18.2, "mean_absolute_difference_in_changes_between_members_as_percent_of_their_mean_size": 125.0}, "RPBE against r²SCAN+rVV10": {"on_each_member's_sign": {"agree": 2, "disagree": 0}, "on_each_pair's_order": {"agree": 1, "disagree": 0}, "mean_difference": 0.15, "mean_absolute_difference_as_percent_of_the_mean_size": 45.5, "mean_absolute_difference_in_changes_between_members_as_percent_of_their_mean_size": 100.0}}}, {"quantity": "the energy for the atom to leave with its ligands, in eV", "methods_and_checks": ["A model of a step in thermal atomic layer etching. Materials and reagents are varied systematically, so this pair needn't be a known or workable etch. Each value is the energy of its equation's right side less the left, so a large positive one is a very unfavourable step. What isn't in square brackets is a gas. Each gas is the one written molecule, though some would condense or form dimers, as those of Al and Ga do strongly. Plane-wave PAW DFT, with no zero-point terms. Learned potentials proposed the structures, r²SCAN+rVV10 converged them, and any other method is a single point on those. RPBE has no dispersion term, so can put a state that dispersion binds, as it does a large adsorbed molecule, far too high. This sort missed our check against the temperatures at which chlorosilanes and TiCl₄ begin to etch fluoride powders, which tests only an order. Over 17 cases, the energy of an atom's whole removal from one flat face in r²SCAN+rVV10 put 28 of 38 like pairs (74%) in the measured order, where the mark was 75% and chance gives 50%. Those cases rest on seven slabs, and no other ligand or sort of surface was tested. With two or more ligands on the atom, one search alone can miss a far lower form. "], "members": [{"member": "1", "note": "[Al with 1 Cl] → [vacancy] + AlF₂Cl. It starts from a rebuilt surface, 0.21 eV below the prepared one in r²SCAN+rVV10, in which the Al atom has 4 F and 2 O as neighbours. An O and an F have also traded sites about 5 Å from that atom, which gives 0.05 eV of that gain. With 1 Cl, 1 of the surface's own O has changed site. That state's energy includes this, on which the methods can differ much. Around the vacancy, 1 of the surface's own O has changed site. That state's energy includes this, on which the methods can differ much. In r²SCAN+rVV10 the vacancy can heal by 0.8 eV. Its own record lists a doubt.", "r²SCAN+rVV10": 5.5, "HSE06-D3(BJ)": 5.21, "rev-vdW-DF2": 4.5, "RPBE": 2.59, "ωB97M-V": 5.34}, {"member": "2", "note": "[Al with 2 Cl] → [vacancy] + AlFCl₂. It starts from a rebuilt surface, 0.21 eV below the prepared one in r²SCAN+rVV10, in which the Al atom has 4 F and 2 O as neighbours. An O and an F have also traded sites about 5 Å from that atom, which gives 0.05 eV of that gain. With 2 Cl, a ligand is mainly bonded to a neighbouring Al atom. Around the vacancy, 1 of the surface's own O has changed site. That state's energy includes this, on which the methods can differ much. In r²SCAN+rVV10 the vacancy can heal by 0.8 eV. Its own record lists a doubt.", "r²SCAN+rVV10": 5.34, "HSE06-D3(BJ)": 5.17, "rev-vdW-DF2": 4.4, "RPBE": 2.24, "ωB97M-V": 5.3}, {"member": "3", "note": "No reliable value was found."}], "agreement": {"margin": 0.03, "all methods but RPBE": {"on_each_member's_sign": {"agree": 2, "disagree": 0}, "on_each_pair's_order": {"agree": 1, "disagree": 0}}, "all methods": {"on_each_member's_sign": {"agree": 2, "disagree": 0}, "on_each_pair's_order": {"agree": 1, "disagree": 0}}, "HSE06-D3(BJ) against r²SCAN+rVV10": {"on_each_member's_sign": {"agree": 2, "disagree": 0}, "on_each_pair's_order": {"agree": 1, "disagree": 0}, "mean_difference": -0.23, "mean_absolute_difference_as_percent_of_the_mean_size": 4.2, "mean_absolute_difference_in_changes_between_members_as_percent_of_their_mean_size": 75.0}, "rev-vdW-DF2 against r²SCAN+rVV10": {"on_each_member's_sign": {"agree": 2, "disagree": 0}, "on_each_pair's_order": {"agree": 1, "disagree": 0}, "mean_difference": -0.97, "mean_absolute_difference_as_percent_of_the_mean_size": 17.9, "mean_absolute_difference_in_changes_between_members_as_percent_of_their_mean_size": 37.5}, "ωB97M-V against r²SCAN+rVV10": {"on_each_member's_sign": {"agree": 2, "disagree": 0}, "on_each_pair's_order": {"agree": 1, "disagree": 0}, "mean_difference": -0.1, "mean_absolute_difference_as_percent_of_the_mean_size": 1.8, "mean_absolute_difference_in_changes_between_members_as_percent_of_their_mean_size": 75.0}, "RPBE against r²SCAN+rVV10": {"on_each_member's_sign": {"agree": 2, "disagree": 0}, "on_each_pair's_order": {"agree": 1, "disagree": 0}, "mean_difference": -3.0, "mean_absolute_difference_as_percent_of_the_mean_size": 55.4, "mean_absolute_difference_in_changes_between_members_as_percent_of_their_mean_size": 118.7}}}, {"quantity": "the energy of the whole removal from this site, in eV", "methods_and_checks": ["A model of a step in thermal atomic layer etching. Materials and reagents are varied systematically, so this pair needn't be a known or workable etch. Each value is the energy of its equation's right side less the left, so a large positive one is a very unfavourable step. What isn't in square brackets is a gas. Each gas is the one written molecule, though some would condense or form dimers, as those of Al and Ga do strongly. Plane-wave PAW DFT, with no zero-point terms. Learned potentials proposed the structures, r²SCAN+rVV10 converged them, and any other method is a single point on those. RPBE has no dispersion term, so can put a state that dispersion binds, as it does a large adsorbed molecule, far too high. This sort missed our check against the temperatures at which chlorosilanes and TiCl₄ begin to etch fluoride powders, which tests only an order. Over 17 cases, the energy of an atom's whole removal from one flat face in r²SCAN+rVV10 put 28 of 38 like pairs (74%) in the measured order, where the mark was 75% and chance gives 50%. Those cases rest on seven slabs, and no other ligand or sort of surface was tested. With two or more ligands on the atom, one search alone can miss a far lower form. "], "members": [{"member": "1", "note": "[surface] + HCl → [vacancy] + AlF₂Cl + HF. It starts from a rebuilt surface, 0.21 eV below the prepared one in r²SCAN+rVV10, in which the Al atom has 4 F and 2 O as neighbours. An O and an F have also traded sites about 5 Å from that atom, which gives 0.05 eV of that gain. Around the vacancy, 1 of the surface's own O has changed site. That state's energy includes this, on which the methods can differ much. In r²SCAN+rVV10 the vacancy can heal by 0.8 eV. Its own record lists a doubt.", "r²SCAN+rVV10": 5.78, "HSE06-D3(BJ)": 5.39, "rev-vdW-DF2": 4.82, "RPBE": 2.99, "ωB97M-V": 5.62}, {"member": "2", "note": "[surface] + 2 HCl → [vacancy] + AlFCl₂ + 2 HF. It starts from a rebuilt surface, 0.21 eV below the prepared one in r²SCAN+rVV10, in which the Al atom has 4 F and 2 O as neighbours. An O and an F have also traded sites about 5 Å from that atom, which gives 0.05 eV of that gain. Around the vacancy, 1 of the surface's own O has changed site. That state's energy includes this, on which the methods can differ much. In r²SCAN+rVV10 the vacancy can heal by 0.8 eV. Its own record lists a doubt.", "r²SCAN+rVV10": 6.0, "HSE06-D3(BJ)": 5.55, "rev-vdW-DF2": 5.07, "RPBE": 3.2, "ωB97M-V": 5.84}, {"member": "3", "note": "[surface] + 3 HCl → [vacancy] + AlCl₃ + 3 HF. It starts from a rebuilt surface, 0.21 eV below the prepared one in r²SCAN+rVV10, in which the Al atom has 4 F and 2 O as neighbours. An O and an F have also traded sites about 5 Å from that atom, which gives 0.05 eV of that gain. Around the vacancy, 1 of the surface's own O has changed site. That state's energy includes this, on which the methods can differ much. In r²SCAN+rVV10 the vacancy can heal by 0.8 eV. Its own record lists a doubt.", "r²SCAN+rVV10": 6.24, "HSE06-D3(BJ)": 5.7, "rev-vdW-DF2": 5.31, "RPBE": 3.41, "ωB97M-V": 6.07}], "agreement": {"margin": 0.03, "all methods but RPBE": {"on_each_member's_sign": {"agree": 3, "disagree": 0}, "on_each_pair's_order": {"agree": 3, "disagree": 0}}, "all methods": {"on_each_member's_sign": {"agree": 3, "disagree": 0}, "on_each_pair's_order": {"agree": 3, "disagree": 0}}, "HSE06-D3(BJ) against r²SCAN+rVV10": {"on_each_member's_sign": {"agree": 3, "disagree": 0}, "on_each_pair's_order": {"agree": 3, "disagree": 0}, "mean_difference": -0.46, "mean_absolute_difference_as_percent_of_the_mean_size": 7.7, "mean_absolute_difference_in_changes_between_members_as_percent_of_their_mean_size": 32.6}, "rev-vdW-DF2 against r²SCAN+rVV10": {"on_each_member's_sign": {"agree": 3, "disagree": 0}, "on_each_pair's_order": {"agree": 3, "disagree": 0}, "mean_difference": -0.94, "mean_absolute_difference_as_percent_of_the_mean_size": 15.6, "mean_absolute_difference_in_changes_between_members_as_percent_of_their_mean_size": 6.5}, "ωB97M-V against r²SCAN+rVV10": {"on_each_member's_sign": {"agree": 3, "disagree": 0}, "on_each_pair's_order": {"agree": 3, "disagree": 0}, "mean_difference": -0.163, "mean_absolute_difference_as_percent_of_the_mean_size": 2.7, "mean_absolute_difference_in_changes_between_members_as_percent_of_their_mean_size": 2.2}, "RPBE against r²SCAN+rVV10": {"on_each_member's_sign": {"agree": 3, "disagree": 0}, "on_each_pair's_order": {"agree": 3, "disagree": 0}, "mean_difference": -2.81, "mean_absolute_difference_as_percent_of_the_mean_size": 46.7, "mean_absolute_difference_in_changes_between_members_as_percent_of_their_mean_size": 8.7}}}, {"quantity": "the energy to take up the last ligand from another reagent, in eV", "methods_and_checks": ["A model of a step in thermal atomic layer etching. Materials and reagents are varied systematically, so this pair needn't be a known or workable etch. Each value is the energy of its equation's right side less the left, so a large positive one is a very unfavourable step. What isn't in square brackets is a gas. Each gas is the one written molecule, though some would condense or form dimers, as those of Al and Ga do strongly. Plane-wave PAW DFT, with no zero-point terms. Learned potentials proposed the structures, r²SCAN+rVV10 converged them, and any other method is a single point on those. RPBE has no dispersion term, so can put a state that dispersion binds, as it does a large adsorbed molecule, far too high. This sort missed our check against the temperatures at which chlorosilanes and TiCl₄ begin to etch fluoride powders, which tests only an order. Over 17 cases, the energy of an atom's whole removal from one flat face in r²SCAN+rVV10 put 28 of 38 like pairs (74%) in the measured order, where the mark was 75% and chance gives 50%. Those cases rest on seven slabs, and no other ligand or sort of surface was tested. With two or more ligands on the atom, one search alone can miss a far lower form. "], "members": [{"member": "1", "note": "[surface] + SiCl₄ → [Al with 1 Cl] + SiFCl₃. It starts from a rebuilt surface, 0.21 eV below the prepared one in r²SCAN+rVV10, in which the Al atom has 4 F and 2 O as neighbours. An O and an F have also traded sites about 5 Å from that atom, which gives 0.05 eV of that gain. With 1 Cl, 1 of the surface's own O has changed site. That state's energy includes this, on which the methods can differ much. Its own record lists a doubt.", "r²SCAN+rVV10": -0.26, "HSE06-D3(BJ)": -0.26, "rev-vdW-DF2": -0.15, "RPBE": -0.06, "ωB97M-V": -0.25}, {"member": "2", "note": "[Al with 1 Cl] + SiCl₄ → [Al with 2 Cl] + SiFCl₃. It starts from a rebuilt surface, 0.21 eV below the prepared one in r²SCAN+rVV10, in which the Al atom has 4 F and 2 O as neighbours. An O and an F have also traded sites about 5 Å from that atom, which gives 0.05 eV of that gain. With 1 Cl, 1 of the surface's own O has changed site. That state's energy includes this, on which the methods can differ much. With 2 Cl, a ligand is mainly bonded to a neighbouring Al atom. Its own record lists a doubt.", "r²SCAN+rVV10": -0.17, "HSE06-D3(BJ)": -0.23, "rev-vdW-DF2": -0.14, "RPBE": 0.1, "ωB97M-V": -0.26}, {"member": "3", "note": "No reliable value was found."}], "agreement": {"margin": 0.03, "all methods but RPBE": {"on_each_member's_sign": {"agree": 2, "disagree": 0}, "on_each_pair's_order": {"agree": 0, "disagree": 0, "too_close_to_tell": 1}}, "all methods": {"on_each_member's_sign": {"agree": 1, "disagree": 1}, "on_each_pair's_order": {"agree": 0, "disagree": 0, "too_close_to_tell": 1}}, "HSE06-D3(BJ) against r²SCAN+rVV10": {"on_each_member's_sign": {"agree": 2, "disagree": 0}, "on_each_pair's_order": {"agree": 0, "disagree": 0, "too_close_to_tell": 1}, "mean_difference": -0.03, "mean_absolute_difference_as_percent_of_the_mean_size": 14.0, "mean_absolute_difference_in_changes_between_members_as_percent_of_their_mean_size": 66.7}, "rev-vdW-DF2 against r²SCAN+rVV10": {"on_each_member's_sign": {"agree": 2, "disagree": 0}, "on_each_pair's_order": {"agree": 0, "disagree": 0, "too_close_to_tell": 1}, "mean_difference": 0.07, "mean_absolute_difference_as_percent_of_the_mean_size": 32.6, "mean_absolute_difference_in_changes_between_members_as_percent_of_their_mean_size": 88.9}, "ωB97M-V against r²SCAN+rVV10": {"on_each_member's_sign": {"agree": 2, "disagree": 0}, "on_each_pair's_order": {"agree": 0, "disagree": 0, "too_close_to_tell": 1}, "mean_difference": -0.04, "mean_absolute_difference_as_percent_of_the_mean_size": 23.3, "mean_absolute_difference_in_changes_between_members_as_percent_of_their_mean_size": 111.1}, "RPBE against r²SCAN+rVV10": {"on_each_member's_sign": {"agree": 1, "disagree": 1}, "on_each_pair's_order": {"agree": 1, "disagree": 0}, "mean_difference": 0.235, "mean_absolute_difference_as_percent_of_the_mean_size": 109.3, "mean_absolute_difference_in_changes_between_members_as_percent_of_their_mean_size": 77.8}}}, {"quantity": "the energy of the whole removal from this site by that reagent, in eV", "methods_and_checks": ["A model of a step in thermal atomic layer etching. Materials and reagents are varied systematically, so this pair needn't be a known or workable etch. Each value is the energy of its equation's right side less the left, so a large positive one is a very unfavourable step. What isn't in square brackets is a gas. Each gas is the one written molecule, though some would condense or form dimers, as those of Al and Ga do strongly. Plane-wave PAW DFT, with no zero-point terms. Learned potentials proposed the structures, r²SCAN+rVV10 converged them, and any other method is a single point on those. RPBE has no dispersion term, so can put a state that dispersion binds, as it does a large adsorbed molecule, far too high. This sort missed our check against the temperatures at which chlorosilanes and TiCl₄ begin to etch fluoride powders, which tests only an order. Over 17 cases, the energy of an atom's whole removal from one flat face in r²SCAN+rVV10 put 28 of 38 like pairs (74%) in the measured order, where the mark was 75% and chance gives 50%. Those cases rest on seven slabs, and no other ligand or sort of surface was tested. With two or more ligands on the atom, one search alone can miss a far lower form. "], "members": [{"member": "1", "note": "[surface] + SiCl₄ → [vacancy] + AlF₂Cl + SiFCl₃. It starts from a rebuilt surface, 0.21 eV below the prepared one in r²SCAN+rVV10, in which the Al atom has 4 F and 2 O as neighbours. An O and an F have also traded sites about 5 Å from that atom, which gives 0.05 eV of that gain. Around the vacancy, 1 of the surface's own O has changed site. That state's energy includes this, on which the methods can differ much. In r²SCAN+rVV10 the vacancy can heal by 0.8 eV. Its own record lists a doubt.", "r²SCAN+rVV10": 5.24, "HSE06-D3(BJ)": 4.96, "rev-vdW-DF2": 4.34, "RPBE": 2.53, "ωB97M-V": 5.1}, {"member": "2", "note": "[surface] + 2 SiCl₄ → [vacancy] + AlFCl₂ + 2 SiFCl₃. It starts from a rebuilt surface, 0.21 eV below the prepared one in r²SCAN+rVV10, in which the Al atom has 4 F and 2 O as neighbours. An O and an F have also traded sites about 5 Å from that atom, which gives 0.05 eV of that gain. Around the vacancy, 1 of the surface's own O has changed site. That state's energy includes this, on which the methods can differ much. In r²SCAN+rVV10 the vacancy can heal by 0.8 eV. Its own record lists a doubt.", "r²SCAN+rVV10": 4.92, "HSE06-D3(BJ)": 4.68, "rev-vdW-DF2": 4.11, "RPBE": 2.27, "ωB97M-V": 4.8}, {"member": "3", "note": "[surface] + 3 SiCl₄ → [vacancy] + AlCl₃ + 3 SiFCl₃. It starts from a rebuilt surface, 0.21 eV below the prepared one in r²SCAN+rVV10, in which the Al atom has 4 F and 2 O as neighbours. An O and an F have also traded sites about 5 Å from that atom, which gives 0.05 eV of that gain. Around the vacancy, 1 of the surface's own O has changed site. That state's energy includes this, on which the methods can differ much. In r²SCAN+rVV10 the vacancy can heal by 0.8 eV. Its own record lists a doubt.", "r²SCAN+rVV10": 4.61, "HSE06-D3(BJ)": 4.4, "rev-vdW-DF2": 3.87, "RPBE": 2.03, "ωB97M-V": 4.5}], "agreement": {"margin": 0.03, "all methods but RPBE": {"on_each_member's_sign": {"agree": 3, "disagree": 0}, "on_each_pair's_order": {"agree": 3, "disagree": 0}}, "all methods": {"on_each_member's_sign": {"agree": 3, "disagree": 0}, "on_each_pair's_order": {"agree": 3, "disagree": 0}}, "HSE06-D3(BJ) against r²SCAN+rVV10": {"on_each_member's_sign": {"agree": 3, "disagree": 0}, "on_each_pair's_order": {"agree": 3, "disagree": 0}, "mean_difference": -0.243, "mean_absolute_difference_as_percent_of_the_mean_size": 4.9, "mean_absolute_difference_in_changes_between_members_as_percent_of_their_mean_size": 11.1}, "rev-vdW-DF2 against r²SCAN+rVV10": {"on_each_member's_sign": {"agree": 3, "disagree": 0}, "on_each_pair's_order": {"agree": 3, "disagree": 0}, "mean_difference": -0.817, "mean_absolute_difference_as_percent_of_the_mean_size": 16.6, "mean_absolute_difference_in_changes_between_members_as_percent_of_their_mean_size": 25.4}, "ωB97M-V against r²SCAN+rVV10": {"on_each_member's_sign": {"agree": 3, "disagree": 0}, "on_each_pair's_order": {"agree": 3, "disagree": 0}, "mean_difference": -0.123, "mean_absolute_difference_as_percent_of_the_mean_size": 2.5, "mean_absolute_difference_in_changes_between_members_as_percent_of_their_mean_size": 4.8}, "RPBE against r²SCAN+rVV10": {"on_each_member's_sign": {"agree": 3, "disagree": 0}, "on_each_pair's_order": {"agree": 3, "disagree": 0}, "mean_difference": -2.65, "mean_absolute_difference_as_percent_of_the_mean_size": 53.8, "mean_absolute_difference_in_changes_between_members_as_percent_of_their_mean_size": 20.6}}}]}